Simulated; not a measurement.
{"formula": "In2GeSe", "space_group": "I-42d", "property": "self-trapping of a carrier as a small polaron", "of": {"carrier": "electron"}, "method": {"name": "r²SCAN+rVV10 supercell at one k-point, searched from several distortions in PBEsol, with the carrier's self-interaction avoided by taking its energy from an orbital of the distorted, neutral cell and its forces from a run with a twentieth of it", "program": "VASP 6.6.1, with our DFT code for the permittivities", "known_error": "In 34 cases in oxides and halides, of which only three were free holes, it agreed with measurement on whether a carrier traps itself."}, "notes": ["A starting distortion around a single atom was calculated for In, and for no other element."], "caution": "The crystal's structure or ground state is in some doubt; see the notes after the results.", "values": {"trapping_energy_eV": 0.0}, "structure": {"cell": {"a": 6.122, "c": 12.458}, "sites": [["In", "8d", 0.2283, 0.25, 0.125], ["Ge", "4a", 0, 0, 0], ["Se", "4b", 0, 0, 0.5]], "relaxed_in": "r²SCAN+rVV10", "starting_structure": "a calculated one from the Alexandria database"}, "ground_state": {"method": "r²SCAN+rVV10", "program": "our DFT code", "energy_above_hull_meV_per_atom": 15, "magnetic_order": "none"}, "notes_on_the_results": {"notes": ["The supercell has 48 atoms, and its images lie 11.5 Å apart. In that cell, at one mean-value k-point, away from Γ, VASP relaxed two starting distortions with PBEsol, in which none bound the electron, and then the likeliest of them with r²SCAN+rVV10. In r²SCAN+rVV10, at that k-point, the undistorted cell's lowest empty orbital is 62% on In, 20% on Ge and 18% on Se, counting only what lies within spheres about the atoms, which would miss much of it if it is s-like.", "No self-trapped electron was found. From the likeliest starting structure it spread too far to count as localised in both functionals, even when the forces that it exerts on the atoms were artificially increased. So the trapping energy is given as 0. A large polaron, wider than the cell, isn't ruled out.", "The remaining notes are on the crystal's structure and ground state.", "In r²SCAN+rVV10, a gap as narrow as this crystal's is often half the real one, or less."]}, "run_times": {"this_property": ["Our DFT code, r²SCAN single point, 2 runs (8 atoms): 6 s (36 k-points) and 12 s (200 k-points) on 4 vCPUs (AMD EPYC).", "Our DFT code, r²SCAN single point with band energies, 3 runs (8 atoms, 5×5×5 k-mesh): from 10 s (bands at 4 k-points) to 19 s (bands at 70 k-points) on 4 vCPUs (AMD EPYC), summing to 40 s.", "Our DFT code, r²SCAN DFPT permittivity and Born charges with their ground state (8 atoms, 32 k-points): 7.5 min on 4 vCPUs (Intel Xeon 6975P-C).", "Our DFT code, r²SCAN DFPT Γ-point phonons with their ground state (8 atoms, 32 k-points): 12 min on 4 vCPUs (Intel Xeon 6975P-C)."]}}